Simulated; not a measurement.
{"formula": "Ru2InSi", "space_group": "P4/mmm", "property": "Bader charges", "method": {"name": "r²SCAN, with Bader's analysis of the density", "program": "our DFT code", "known_error": "In our tests on over 100 crystals, our DFT code's and VASP's mean charges of an element differed by 0.01 e in the median, and by about 0.3 e at most, in perchlorates, where our DFT code's match a calculation with all the electrons."}, "notes": ["A Bader charge is not an oxidation state: in a salt it's usually smaller, and in an alloy it also counts how the atoms share the space.", "Our own script averages the atoms' charges, and gives any maximum of the density on a bond between two like atoms of a non-metal or metalloid to those atoms.", "Electrons between the atoms, as in an electride, count as an atom's unless the density has a maximum there."], "values": {"mean_charges_e": {"Ru": -0.69, "In": 0.54, "Si": 0.83}, "mean_basin_volumes_Å3": {"Ru": 16.4, "In": 14.9, "Si": 9.8}}, "structure": {"cell": {"a": 2.98, "c": 6.47}, "sites": [["Ru", "2g", 0, 0, 0.2875], ["In", "1c", 0.5, 0.5, 0], ["Si", "1d", 0.5, 0.5, 0.5]], "relaxed_in": "r²SCAN", "starting_structure": "a calculated one from the Alexandria database"}, "ground_state": {"method": "r²SCAN", "program": "our DFT code", "energy_above_hull_meV_per_atom": 62, "magnetic_order": "none"}, "run_times": {"this_property": ["Our DFT code, r²SCAN single point with Bader charges (4 atoms, 3,388 k-points): 41 s on 4 vCPUs (Intel Xeon)."]}}